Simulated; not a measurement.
{"formula": "Ti2Ga", "space_group": "P6_3/mmc", "property": "an error bar on a formation energy", "method": {"name": "BEEF-vdW's ensemble, starting from the crystal as relaxed in r²SCAN", "program": "VASP 6.6.1", "settings": {"compare": "elements"}, "run_in": "BEEF-vdW", "as_run": ["Energies in BEEF-vdW, by VASP. Each spread is one standard deviation over its ensemble of functionals, with the structures and densities held.", "The crystal was relaxed again in BEEF-vdW, from its ground state's magnetic order, and its volume grew by 0.7% and it lost its moments."], "by_quantity": ["formation energy: BEEF-vdW, with its ensemble's spread"], "in_general": "The crystal, its elements and competing phases are relaxed in BEEF-vdW, a trained functional with an ensemble of variants (Wellendorff et al., 2012). Of our 124 nonmagnetic compounds, 65% had a measured enthalpy within one spread. BEEF-vdW's formation enthalpies were 0.18 eV per atom too shallow for insulators, 0.12 for carbides, nitrides and borides, and about right for intermetallics. The spread misses errors that all variants share, as in NiO. VASP gives the energies, their parts, forces and stresses, and ASE makes the ensemble's members from the parts. Our own scripts step the structures to their minima, take differences between phases, and work out the members' spread and shares."}, "notes": ["Energies in BEEF-vdW, by VASP. Each spread is one standard deviation over its ensemble of functionals, with the structures and densities held.", "It wasn't set against any competing phase.", "All the ensemble's functionals are GGAs, so its spread leaves out what a U or exact exchange would do to d or f electrons with moments. Our 124 test compounds had no moments."], "values": {"formation_energy_in_BEEF-vdW_in_eV_per_atom": -0.382, "spread_of_the_formation_energy_over_BEEF-vdW's_ensemble_in_eV_per_atom": 0.073}, "structure": {"cell": {"a": 4.519, "c": 5.467}, "sites": [["Ti", "2a", 0, 0, 0], ["Ti", "2c", "1/3", "2/3", 0.25], ["Ga", "2d", "1/3", "2/3", 0.75]], "relaxed_in": "r²SCAN", "starting_structure": "a measured one from the Crystallography Open Database"}, "notes_on_the_results": {"notes": ["The crystal was relaxed again in BEEF-vdW, from its ground state's magnetic order, and its volume grew by 0.7% and it lost its moments.", "Formation energy: −0.382 eV per atom, with a spread of 0.073, from hcp Ti (space group P6_3/mmc) and α-Ga (space group Cmce)."], "on_the_method": {"uncertainty_of_the_calculation": {"formation energy": "0.07 eV per atom"}}}, "run_times": {"this_calculation": ["VASP, BEEF-vdW single point, 3 runs (6 atoms, spin-polarised): from 67 s (4×4×4 k-mesh, light settings) to 3.3 min (486 k-points) on 16 vCPUs (AMD EPYC), summing to 7.7 min.", "The learned potential PET-OMat, finite-difference Hessian to precondition DFT's relaxation, 2 runs (6 atoms): 8 s each on 4 vCPUs (Intel Xeon).", "VASP, BEEF-vdW relaxation, 2 runs (6 atoms): 3.4 min (486 k-points, 3 steps) and 4.8 min (288 k-points, 5 steps) on 16 vCPUs (AMD EPYC).", "VASP, BEEF-vdW single point with its error ensemble, 3 runs: from 30 s (2 atoms, 3,888 k-points) to 2.6 min (4 atoms, 1,440 k-points) on 16 vCPUs, summing to 4.4 min.", "Together these used 5.4 vCPU-hours."]}}